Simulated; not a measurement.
{"formula": "Pd2PtGe", "space_group": "Fmmm", "property": "electric field gradients and quadrupole couplings", "method": {"name": "r²SCAN", "program": "our DFT code", "known_error": "These runs use's own PAW data, which differ from the ground state's."}, "notes": ["The gradients are for atoms at rest. Vzz is the tensor's principal value of largest size. A coupling is the size of eQVzz/h, for the isotope's tabulated quadrupole moment Q (Stone, IAEA, INDC(NDS)-0833, 2021). A site's number counts its element's sites in the structure's order.", "Spin–orbit coupling is left out, which can move the gradients at and beside Pt. In our tests it moved some heavy elements' by next to nothing, and Bi's in Bi₂Se₃ by over half.", "We haven't compared a gradient at Pt with measurement, so the known error doesn't cover it."], "caution": "Some of these results are doubtful; see the notes after them.", "values": {"sites": {"Pd1": {"Vzz_1e21_V_per_m2": -7.71, "asymmetry": 0.1, "isotope": "105Pd", "quadrupole_coupling_size_MHz": 123, "highest_NQR_line_MHz": 36.8}, "Pd2": {"Vzz_1e21_V_per_m2": -7.9, "asymmetry": 0.94, "isotope": "105Pd", "quadrupole_coupling_size_MHz": 126, "highest_NQR_line_MHz": 33.7}, "Pt": {"Vzz_1e21_V_per_m2": -18.0, "asymmetry": 0.54, "Vzz_axis": "along a"}, "Ge": {"Vzz_1e21_V_per_m2": -6.59, "asymmetry": 0.22, "isotope": "73Ge", "quadrupole_coupling_size_MHz": 31.2, "highest_NQR_line_MHz": 5.19}}}, "structure": {"cell": {"a": 7.765, "b": 7.771, "c": 7.976}, "sites": [["Pd", "8f", 0.25, 0.25, 0.25], ["Pd", "8g", 0.189, 0, 0], ["Pt", "8h", 0, 0.3074, 0], ["Ge", "8i", 0, 0, 0.2528]], "relaxed_in": "r²SCAN", "starting_structure": "a calculated one, made by putting other elements into a structure from the Materials Project or the Crystallography Open Database and relaxing it with the learned potential PET-OMat"}, "ground_state": {"method": "r²SCAN", "program": "our DFT code", "energy_above_hull_meV_per_atom": 16, "magnetic_order": "none"}, "notes_on_the_results": {"notes": ["By Löwdin's projections in our DFT code, Pt's d orbitals hold 9.07 electrons, and dxy + dx²−y² − (dxz + dyz)/2 − dz² is −0.14, with z along the axis of Vzz. These counts move charge from anions to cations, so they compare only between sites with like neighbours, and to about 0.03 electron. A positive imbalance makes Vzz more positive, but uneven p orbitals, which aren't counted, often outweigh it.", "The gradient at Pd1, Pd2 and Pt is what is left of large parts that cancel. In our repeats of gradients over 0.3 × 10²¹ V/m² that passed our other checks, our DFT code's and VASP's sizes differed by over a quarter at 3 of 36 sites of Pd.", "At Pd1, Pd2 and Ge, a coarser mesh of k-points may change the gradient by up to a quarter, or by 0.04 × 10²¹ V/m² where it is small.", "Where the asymmetry is near 1, Vzz's sign and axis say little."]}, "run_times": {"this_property": ["Our DFT code, r²SCAN single point with electric field gradients (8 atoms, 15×15×15 k-mesh): 86 s on 4 vCPUs (Intel Xeon).", "Our DFT code, r²SCAN single point with electric field gradients on a coarser k-mesh as a check (8 atoms, 12×12×12 k-mesh): 54 s on 4 vCPUs (Intel Xeon).", "Our DFT code, r²SCAN single point (8 atoms, 9×9×9 k-mesh): 24 s on 4 vCPUs (AMD EPYC).", "Together these used 11 vCPU-minutes."]}}